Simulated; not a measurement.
{"formula": "Pt2Ag4Au5", "space_group": "C2/m", "property": "electric field gradients and quadrupole couplings", "method": {"name": "r²SCAN", "program": "dft", "known_error": "These runs use's own PAW data, which differ from the ground state's."}, "notes": ["The gradients are for atoms at rest. Vzz is the tensor's principal value of largest size. A coupling is the size of eQVzz/h, for the isotope's tabulated quadrupole moment Q (Stone, IAEA, INDC(NDS)-0833, 2021). A site's number counts its element's sites in the structure's order.", "Spin–orbit coupling is left out, which can move the gradients at and beside Pt and Au. In our tests it moved some heavy elements' by next to nothing, and Bi's in Bi₂Se₃ by over half."], "caution": "Some of these results are doubtful; see the notes after them.", "values": {"sites": {"Pt": {"Vzz_1e21_V_per_m2": null}, "Ag1": {"Vzz_1e21_V_per_m2": -2.23, "asymmetry": 0.27}, "Ag2": {"Vzz_1e21_V_per_m2": -2.49, "asymmetry": 0.85}, "Au1": {"Vzz_1e21_V_per_m2": 10.4, "asymmetry": 0.94, "Vzz_axis": "along c", "isotope": "197Au", "quadrupole_coupling_size_MHz": 138, "highest_NQR_line_MHz": 78.4}, "Au2": {"Vzz_1e21_V_per_m2": 5.81, "asymmetry": 0.56, "Vzz_axis": "at 39° to its shortest bond (to Ag)", "isotope": "197Au", "quadrupole_coupling_size_MHz": 76.9, "highest_NQR_line_MHz": 40.4}, "Au3": {"Vzz_1e21_V_per_m2": 6.19, "asymmetry": 0.18, "Vzz_axis": "at 36° to its shortest bond (to Au)", "isotope": "197Au", "quadrupole_coupling_size_MHz": 81.9, "highest_NQR_line_MHz": 41.2}}}, "structure": {"cell": {"a": 12.598, "b": 2.865, "c": 11.843, "beta": 119.52}, "sites": [["Pt", "4i", 0.2738, 0, 0.9146], ["Ag", "4i", 0.3633, 0, 0.5495], ["Ag", "4i", 0.4517, 0, 0.1819], ["Au", "2a", 0, 0, 0], ["Au", "4i", 0.0907, 0, 0.6346], ["Au", "4i", 0.1819, 0, 0.2669]], "relaxed_in": "r²SCAN", "starting_structure": "a calculated one from the Alexandria database"}, "ground_state": {"method": "r²SCAN", "program": "dft", "energy_above_hull_meV_per_atom": 19, "magnetic_order": "none"}, "notes_on_the_results": {"notes": ["In 10²¹ V/m², Vzz comes out as +1.95 (asymmetry 0.63) at Pt. That isn't given as a value, since it changes much with the k-points.", "At Au2, a coarser mesh of k-points changes the gradient by 9%.", "At Au3, a coarser mesh of k-points changes the gradient by 8%.", "By Löwdin's projections in the DFT code, Au1's d orbitals hold 9.76 electrons, and dxy + dx²−y² − (dxz + dyz)/2 − dz² is −0.02, with z along the axis of Vzz; Au2's d orbitals hold 9.79 electrons, and dxy + dx²−y² − (dxz + dyz)/2 − dz² is −0.01, with z along the axis of Vzz; Au3's d orbitals hold 9.76 electrons, and dxy + dx²−y² − (dxz + dyz)/2 − dz² is −0.02, with z along the axis of Vzz. These counts move charge from anions to cations, so they compare only between sites with like neighbours, and to about 0.03 electron. A positive imbalance makes Vzz more positive, but uneven p orbitals, which aren't counted, often outweigh it.", "The gradient at Au1, Au2 and Au3 is less sure than the known error says. Those of linear gold(I) were 11 to 38% too small, and those of square-planar gold(III) up to 1.9 mm/s off, most of all where the measured one is near zero.", "At Ag1 and Ag2, a coarser mesh of k-points may change the gradient by up to a quarter, or by 0.04 × 10²¹ V/m² where it is small.", "Where the asymmetry is near 1, Vzz's sign and axis say little."]}, "run_times": {"this_property": ["r²SCAN single point with electric field gradients (11 atoms, 1,200 k-points): 46 s on 16 vCPUs (Intel Xeon).", "r²SCAN single point with electric field gradients on a coarser k-mesh as a check (11 atoms, 500 k-points): 1.8 min on 4 vCPUs (Intel Xeon).", "r²SCAN single point (11 atoms, 500 k-points): 24 s on 16 vCPUs (AMD EPYC).", "Together these used 26 vCPU-minutes."]}}